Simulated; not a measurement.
{"material": "amorphous B₀.₇Y₀.₃O₁.₅ on GaN", "family": "amorphous insulators on GaN and silicon carbide", "design": {"channel": "GaN", "host": "B", "guest": "Y", "share": 0.3, "nitrogen": 0}, "what": "one periodic stack of amorphous B₀.₇Y₀.₃O₁.₅ and GaN(0001), with two interfaces", "formula": "Ga120Y15B35H18N120O84", "method": "Quenched from the melt with the learned potential PET-MAD, and partly relaxed in r²SCAN with the channel's inner planes held. The barriers use this stack's line-up, HSE06 edges for the channel, and dielectric-dependent PBE0 edges for the vibrating glass. The channel is two mirrored halves, whose backs are capped with hydrogen and face each other across a gap.", "check_against_measurements": {"summary": "Barriers for holes were compared with 18 photoemission values from three groups, mostly of simple oxides on GaN. A change of insulator within one group's values was 0.63 eV off, against 1.03 eV for predicting no change, but among the metal oxides alone it was hardly better than predicting no change. Barriers for electrons failed the same check (1.6 eV off, no better than no change), and oxynitrides, the interface's own dipole and the other properties are unchecked.", "properties": {"barrier for holes": {"bar": "missed, with an error in a change of 0.63 eV, where 0.5 was allowed and predicting no change gives 1.03", "least_change_taken_as_resolved": "0.65 eV"}}, "failed": {"barrier for electrons": "an error in a change of 1.63 eV, against a bar of 0.50 and 1.60 for predicting no change"}}, "known_limit": "Against 12 measured cases on GaN and SiC, ten of this method's conduction edges were within about 0.8 eV, as often high as low. MgO's was about 3 eV too low, and that of an oxide of Al and Ti 1.5 eV too high. So a change in the barrier for electrons between insulators was no better than predicting none.", "caveats": ["By our own rule, a cell is partly crystallised if its cations' strongest Bragg peak is over half a perfect crystal's. Glassy ones have 0.15 to 0.4 of it, and some lie between.", "The hybrid's gaps of these glasses can miss those of real films by about 2 eV either way. Silica's is 9.9 eV against a measured 8.9 (Afanas'ev and Stesmans, 2000), and MgO's barriers on GaN are 2.3 eV for holes and 0.1 for electrons, against a measured 1.2 and 2.8 (Supardan and colleagues, 2019)."], "quench_ps": 13.8, "partly_crystallised": false, "strongest_bragg_peak_of_the_cations": 0.166, "barriers_ev": {"electrons": 3.443, "holes": 1.502}, "r2scan_gap_at_one_k_point_ev": 1.867, "largest_force_left_ev_angstrom": 0.157, "structure_from_learned_potential": {"lattice_angstrom": [[9.567, 5.524, 0.0], [-9.567, 5.524, 0.0], [0.0, 0.0, 46.574]], "sites_fractional": [["Ga", 0.9989, 0.5009, 0.602], ["Ga", 0.1674, 0.8351, 0.6005], ["Ga", 0.998, 0.9979, 0.5951], ["Ga", 0.163, 0.3292, 0.6022], ["Ga", 0.3343, 0.6626, 0.6037], ["Ga", 0.3281, 0.1671, 0.6055], ["Ga", 0.4947, 0.4984, 0.6012], ["Ga", 0.6693, 0.8327, 0.6044], ["Ga", 0.4898, 0.9936, 0.6048], ["Ga", 0.6609, 0.3267, 0.6021], ["Ga", 0.8307, 0.659, 0.6023], ["Ga", 0.8288, 0.1646, 0.6028], ["N", 0.1695, 0.6667, 0.5891], ["N", 0.3332, 0.0058, 0.5885], ["N", 0.1647, 0.1632, 0.5874], ["N", 0.3279, 0.4961, 0.5878], ["N", 0.5018, 0.8321, 0.5903], ["N", 0.4952, 0.3311, 0.5895], ["N", 0.6667, 0.6652, 0.5891], ["N", 0.8316, 0.9985, 0.5882], ["N", 0.6591, 0.1582, 0.5891], ["N", 0.8283, 0.4933, 0.5877], ["N", 0.9952, 0.8282, 0.5885], ["N", 0.9962, 0.3314, 0.5894], ["Ga", 0.1677, 0.6661, 0.5469], ["Ga", 0.3348, 0.0024, 0.5471], ["Ga", 0.1688, 0.1679, 0.5458], ["Ga", 0.3327, 0.5, 0.5465], ["Ga", 0.5003, 0.8336, 0.5478], ["Ga", 0.4991, 0.3326, 0.5473], ["Ga", 0.6668, 0.6668, 0.5471], ["Ga", 0.8312, 0.9996, 0.546], ["Ga", 0.6649, 0.1649, 0.5472], ["Ga", 0.8323, 0.4985, 0.5464], ["Ga", 0.9993, 0.8311, 0.5458], ["Ga", 0.9994, 0.333, 0.5471], ["N", 0.0, 0.5, 0.5329], ["N", 0.1667, 0.8333, 0.5329], ["N", 0.0, 0.0, 0.5329], ["N", 0.1667, 0.3333, 0.5329], ["N", 0.3333, 0.6667, 0.5329], ["N", 0.3333, 0.1667, 0.5329], ["N", 0.5, 0.5, 0.5329], ["N", 0.6667, 0.8333, 0.5329], ["N", 0.5, 0.0, 0.5329], ["N", 0.6667, 0.3333, 0.5329], ["N", 0.8333, 0.6667, 0.5329], ["N", 0.8333, 0.1667, 0.5329], ["Ga", 0.0, 0.5, 0.4909], ["Ga", 0.1667, 0.8333, 0.4909], ["Ga", 0.0, 0.0, 0.4909], ["Ga", 0.1667, 0.3333, 0.4909], ["Ga", 0.3333, 0.6667, 0.4909], ["Ga", 0.3333, 0.1667, 0.4909], ["Ga", 0.5, 0.5, 0.4909], ["Ga", 0.6667, 0.8333, 0.4909], ["Ga", 0.5, 0.0, 0.4909], ["Ga", 0.6667, 0.3333, 0.4909], ["Ga", 0.8333, 0.6667, 0.4909], ["Ga", 0.8333, 0.1667, 0.4909], ["N", 0.1667, 0.6667, 0.4772], ["N", 0.3333, 1.0, 0.4772], ["N", 0.1667, 0.1667, 0.4772], ["N", 0.3333, 0.5, 0.4772], ["N", 0.5, 0.8333, 0.4772], ["N", 0.5, 0.3333, 0.4772], ["N", 0.6667, 0.6667, 0.4772], ["N", 0.8333, 1.0, 0.4772], ["N", 0.6667, 0.1667, 0.4772], ["N", 0.8333, 0.5, 0.4772], ["N", 0.0, 0.8333, 0.4772], ["N", 1.0, 0.3333, 0.4772], ["Ga", 0.1667, 0.6667, 0.4351], ["Ga", 0.3333, 1.0, 0.4351], ["Ga", 0.1667, 0.1667, 0.4351], ["Ga", 0.3333, 0.5, 0.4351], ["Ga", 0.5, 0.8333, 0.4351], ["Ga", 0.5, 0.3333, 0.4351], ["Ga", 0.6667, 0.6667, 0.4351], ["Ga", 0.8333, 1.0, 0.4351], ["Ga", 0.6667, 0.1667, 0.4351], ["Ga", 0.8333, 0.5, 0.4351], ["Ga", 0.0, 0.8333, 0.4351], ["Ga", 1.0, 0.3333, 0.4351], ["N", 0.0, 0.5, 0.4214], ["N", 0.1667, 0.8333, 0.4214], ["N", 0.0, 0.0, 0.4214], ["N", 0.1667, 0.3333, 0.4214], ["N", 0.3333, 0.6667, 0.4214], ["N", 0.3333, 0.1667, 0.4214], ["N", 0.5, 0.5, 0.4214], ["N", 0.6667, 0.8333, 0.4214], ["N", 0.5, 0.0, 0.4214], ["N", 0.6667, 0.3333, 0.4214], ["N", 0.8333, 0.6667, 0.4214], ["N", 0.8333, 0.1667, 0.4214], ["Ga", 0.0, 0.5, 0.3794], ["Ga", 0.1667, 0.8333, 0.3794], ["Ga", 0.0, 0.0, 0.3794], ["Ga", 0.1667, 0.3333, 0.3794], ["Ga", 0.3333, 0.6667, 0.3794], ["Ga", 0.3333, 0.1667, 0.3794], ["Ga", 0.5, 0.5, 0.3794], ["Ga", 0.6667, 0.8333, 0.3794], ["Ga", 0.5, 0.0, 0.3794], ["Ga", 0.6667, 0.3333, 0.3794], ["Ga", 0.8333, 0.6667, 0.3794], ["Ga", 0.8333, 0.1667, 0.3794], ["N", 0.1667, 0.6667, 0.3656], ["N", 0.3333, 1.0, 0.3656], ["N", 0.1667, 0.1667, 0.3656], ["N", 0.3333, 0.5, 0.3656], ["N", 0.5, 0.8333, 0.3656], ["N", 0.5, 0.3333, 0.3656], ["N", 0.6667, 0.6667, 0.3656], ["N", 0.8333, 1.0, 0.3656], ["N", 0.6667, 0.1667, 0.3656], ["N", 0.8333, 0.5, 0.3656], ["N", 0.0, 0.8333, 0.3656], ["N", 1.0, 0.3333, 0.3656], ["H", 0.3333, 1.0, 0.3437], ["H", 0.1667, 0.1667, 0.3437], ["H", 0.3333, 0.5, 0.3437], ["H", 0.5, 0.8333, 0.3437], ["H", 0.6667, 0.6667, 0.3437], ["H", 0.6667, 0.1667, 0.3437], ["H", 0.8333, 0.5, 0.3437], ["H", 0.0, 0.8333, 0.3437], ["H", 1.0, 0.3333, 0.3437], ["Ga", 0.0036, 0.4994, 0.0024], ["Ga", 0.1564, 0.8232, 0.9981], ["Ga", 0.0067, 0.9973, 0.9981], ["Ga", 0.1618, 0.3299, 0.0043], ["Ga", 0.3351, 0.667, 0.004], ["Ga", 0.3337, 0.1739, 0.9983], ["Ga", 0.4972, 0.4985, 0.0031], ["Ga", 0.6701, 0.8354, 0.0008], ["Ga", 0.493, 0.9999, 0.9986], ["Ga", 0.6688, 0.3313, 0.0], ["Ga", 0.8264, 0.6577, 0.9994], ["Ga", 0.8267, 0.1564, 0.9998], ["N", 0.1675, 0.6662, 0.0156], ["N", 0.324, 0.9976, 0.0117], ["N", 0.1665, 0.164, 0.0142], ["N", 0.3301, 0.498, 0.0159], ["N", 0.5035, 0.8388, 0.0136], ["N", 0.5038, 0.333, 0.0141], ["N", 0.6648, 0.6671, 0.0141], ["N", 0.8403, 0.9982, 0.0134], ["N", 0.6622, 0.1625, 0.0133], ["N", 0.835, 0.4973, 0.0139], ["N", 0.993, 0.8257, 0.0128], ["N", 0.9897, 0.3263, 0.0147], ["Ga", 0.1664, 0.6673, 0.0567], ["Ga", 0.3317, 0.9994, 0.0546], ["Ga", 0.1667, 0.1649, 0.0559], ["Ga", 0.3331, 0.4999, 0.0572], ["Ga", 0.5015, 0.8355, 0.0558], ["Ga", 0.5004, 0.3323, 0.0559], ["Ga", 0.6673, 0.6675, 0.056], ["Ga", 0.8354, 0.0002, 0.0554], ["Ga", 0.6661, 0.1661, 0.0553], ["Ga", 0.8334, 0.4999, 0.0558], ["Ga", 0.9993, 0.8324, 0.055], ["Ga", 0.9976, 0.3321, 0.0564], ["N", 0.0, 0.5, 0.0695], ["N", 0.1667, 0.8333, 0.0695], ["N", 0.0, 0.0, 0.0695], ["N", 0.1667, 0.3333, 0.0695], ["N", 0.3333, 0.6667, 0.0695], ["N", 0.3333, 0.1667, 0.0695], ["N", 0.5, 0.5, 0.0695], ["N", 0.6667, 0.8333, 0.0695], ["N", 0.5, 0.0, 0.0695], ["N", 0.6667, 0.3333, 0.0695], ["N", 0.8333, 0.6667, 0.0695], ["N", 0.8333, 0.1667, 0.0695], ["Ga", 0.0, 0.5, 0.1115], ["Ga", 0.1667, 0.8333, 0.1115], ["Ga", 0.0, 0.0, 0.1115], ["Ga", 0.1667, 0.3333, 0.1115], ["Ga", 0.3333, 0.6667, 0.1115], ["Ga", 0.3333, 0.1667, 0.1115], ["Ga", 0.5, 0.5, 0.1115], ["Ga", 0.6667, 0.8333, 0.1115], ["Ga", 0.5, 0.0, 0.1115], ["Ga", 0.6667, 0.3333, 0.1115], ["Ga", 0.8333, 0.6667, 0.1115], ["Ga", 0.8333, 0.1667, 0.1115], ["N", 0.1667, 0.6667, 0.1253], ["N", 0.3333, 1.0, 0.1253], ["N", 0.1667, 0.1667, 0.1253], ["N", 0.3333, 0.5, 0.1253], ["N", 0.5, 0.8333, 0.1253], ["N", 0.5, 0.3333, 0.1253], ["N", 0.6667, 0.6667, 0.1253], ["N", 0.8333, 1.0, 0.1253], ["N", 0.6667, 0.1667, 0.1253], ["N", 0.8333, 0.5, 0.1253], ["N", 0.0, 0.8333, 0.1253], ["N", 1.0, 0.3333, 0.1253], ["Ga", 0.1667, 0.6667, 0.1673], ["Ga", 0.3333, 1.0, 0.1673], ["Ga", 0.1667, 0.1667, 0.1673], ["Ga", 0.3333, 0.5, 0.1673], ["Ga", 0.5, 0.8333, 0.1673], ["Ga", 0.5, 0.3333, 0.1673], ["Ga", 0.6667, 0.6667, 0.1673], ["Ga", 0.8333, 1.0, 0.1673], ["Ga", 0.6667, 0.1667, 0.1673], ["Ga", 0.8333, 0.5, 0.1673], ["Ga", 0.0, 0.8333, 0.1673], ["Ga", 1.0, 0.3333, 0.1673], ["N", 0.0, 0.5, 0.181], ["N", 0.1667, 0.8333, 0.181], ["N", 0.0, 0.0, 0.181], ["N", 0.1667, 0.3333, 0.181], ["N", 0.3333, 0.6667, 0.181], ["N", 0.3333, 0.1667, 0.181], ["N", 0.5, 0.5, 0.181], ["N", 0.6667, 0.8333, 0.181], ["N", 0.5, 0.0, 0.181], ["N", 0.6667, 0.3333, 0.181], ["N", 0.8333, 0.6667, 0.181], ["N", 0.8333, 0.1667, 0.181], ["Ga", 0.0, 0.5, 0.2231], ["Ga", 0.1667, 0.8333, 0.2231], ["Ga", 0.0, 0.0, 0.2231], ["Ga", 0.1667, 0.3333, 0.2231], ["Ga", 0.3333, 0.6667, 0.2231], ["Ga", 0.3333, 0.1667, 0.2231], ["Ga", 0.5, 0.5, 0.2231], ["Ga", 0.6667, 0.8333, 0.2231], ["Ga", 0.5, 0.0, 0.2231], ["Ga", 0.6667, 0.3333, 0.2231], ["Ga", 0.8333, 0.6667, 0.2231], ["Ga", 0.8333, 0.1667, 0.2231], ["N", 0.1667, 0.6667, 0.2368], ["N", 0.3333, 1.0, 0.2368], ["N", 0.1667, 0.1667, 0.2368], ["N", 0.3333, 0.5, 0.2368], ["N", 0.5, 0.8333, 0.2368], ["N", 0.5, 0.3333, 0.2368], ["N", 0.6667, 0.6667, 0.2368], ["N", 0.8333, 1.0, 0.2368], ["N", 0.6667, 0.1667, 0.2368], ["N", 0.8333, 0.5, 0.2368], ["N", 0.0, 0.8333, 0.2368], ["N", 1.0, 0.3333, 0.2368], ["H", 0.3333, 1.0, 0.2587], ["H", 0.1667, 0.1667, 0.2587], ["H", 0.3333, 0.5, 0.2587], ["H", 0.5, 0.8333, 0.2587], ["H", 0.6667, 0.6667, 0.2587], ["H", 0.6667, 0.1667, 0.2587], ["H", 0.8333, 0.5, 0.2587], ["H", 0.0, 0.8333, 0.2587], ["H", 1.0, 0.3333, 0.2587], ["B", 0.9997, 0.5062, 0.7642], ["Y", 0.3406, 0.5734, 0.7795], ["B", 0.8744, 0.0376, 0.8474], ["O", 0.8847, 0.7359, 0.8211], ["O", 0.5353, 0.378, 0.7012], ["O", 0.0312, 0.5734, 0.8315], ["O", 0.7898, 0.9022, 0.8542], ["O", 0.1157, 0.5728, 0.7834], ["O", 0.5709, 0.7494, 0.7882], ["O", 0.7034, 0.3491, 0.9598], ["O", 0.4856, 0.0289, 0.9592], ["O", 0.5484, 0.4152, 0.7522], ["O", 0.1337, 0.4065, 0.9213], ["B", 0.2166, 0.2399, 0.6563], ["B", 0.5064, 0.0862, 0.7441], ["B", 0.7839, 0.431, 0.7972], ["B", 0.0977, 0.6281, 0.9502], ["O", 0.4543, 0.0881, 0.8437], ["O", 0.9825, 0.5143, 0.6406], ["O", 0.389, 0.7627, 0.8721], ["Y", 0.1621, 0.6894, 0.8682], ["O", 0.8699, 0.4739, 0.774], ["B", 0.8431, 0.0332, 0.7539], ["Y", 0.6839, 0.1763, 0.9201], ["B", 0.139, 0.8341, 0.6953], ["O", 0.4179, 0.7009, 0.9207], ["O", 0.1526, 0.9489, 0.7095], ["O", 0.7962, 0.4439, 0.6739], ["B", 0.15, 0.4947, 0.7301], ["O", 0.8006, 0.7083, 0.9074], ["O", 0.7796, 0.1046, 0.9613], ["O", 0.1352, 0.3224, 0.9661], ["O", 0.0911, 0.4691, 0.8766], ["O", 0.0182, 0.7155, 0.6952], ["B", 0.4152, 0.3733, 0.9487], ["B", 0.2922, 0.8873, 0.6529], ["Y", 0.6671, 0.5844, 0.6747], ["O", 0.4895, 0.6356, 0.6816], ["O", 0.9359, 0.0029, 0.7428], ["O", 0.1433, 0.8852, 0.8539], ["O", 0.902, 0.2903, 0.9013], ["B", 0.5535, 0.204, 0.8596], ["O", 0.1157, 0.15, 0.8095], ["O", 0.6829, 0.8476, 0.9605], ["O", 0.7574, 0.316, 0.8127], ["O", 0.8918, 0.1616, 0.7667], ["B", 0.4395, 0.9691, 0.8309], ["O", 0.7841, 0.8184, 0.6889], ["O", 0.1755, 0.8615, 0.6387], ["O", 0.36, 0.6487, 0.6427], ["O", 0.3235, 0.6818, 0.9656], ["B", 0.8844, 0.5353, 0.6524], ["Y", 0.5604, 0.7594, 0.838], ["O", 0.4263, 0.9419, 0.6429], ["O", 0.2555, 0.2474, 0.8522], ["O", 0.8371, 0.1232, 0.8347], ["O", 0.7095, 0.8184, 0.6422], ["O", 0.5442, 0.6817, 0.8845], ["O", 0.0405, 0.9846, 0.9596], ["O", 0.6328, 0.286, 0.6405], ["O", 0.9251, 0.7658, 0.7702], ["O", 0.1895, 0.6781, 0.9266], ["B", 0.1325, 0.1687, 0.8375], ["O", 0.1934, 0.419, 0.7468], ["O", 0.487, 0.5172, 0.6406], ["O", 0.2323, 0.5941, 0.712], ["O", 0.0182, 0.4776, 0.7374], ["O", 0.0155, 0.0901, 0.8565], ["Y", 0.603, 0.6544, 0.9289], ["B", 0.3873, 0.0352, 0.9418], ["B", 0.7164, 0.9752, 0.9469], ["Y", 0.7158, 0.1145, 0.7951], ["O", 0.2478, 0.9729, 0.9508], ["O", 0.8036, 0.4979, 0.9207], ["B", 0.7316, 0.8718, 0.6697], ["Y", 0.4139, 0.772, 0.6987], ["Y", 0.4502, 0.4088, 0.828], ["O", 0.9682, 0.6662, 0.8879], ["O", 0.5152, 0.3029, 0.8639], ["O", 0.0552, 0.6997, 0.966], ["B", 0.9733, 0.7901, 0.7963], ["O", 0.4698, 0.4978, 0.9642], ["O", 0.697, 0.9471, 0.7574], ["O", 0.7121, 0.4983, 0.8057], ["O", 0.461, 0.0478, 0.7192], ["O", 0.4721, 0.7553, 0.7445], ["O", 0.115, 0.8725, 0.8024], ["B", 0.41, 0.333, 0.7586], ["O", 0.0484, 0.4866, 0.96], ["O", 0.3146, 0.2184, 0.7443], ["B", 0.7533, 0.4808, 0.9485], ["Y", 0.8941, 0.3343, 0.8514], ["O", 0.2707, 0.8555, 0.6824], ["B", 0.7313, 0.0942, 0.665], ["B", 0.7141, 0.3062, 0.6639], ["O", 0.5505, 0.1219, 0.7694], ["B", 0.1053, 0.3992, 0.9494], ["O", 0.3554, 0.2439, 0.9607], ["B", 0.7515, 0.6211, 0.8207], ["B", 0.4387, 0.5976, 0.6543], ["B", 0.5828, 0.8135, 0.7627], ["B", 0.4469, 0.7165, 0.8911], ["O", 0.6672, 0.2111, 0.8723], ["O", 0.3033, 0.8651, 0.8244], ["O", 0.8369, 0.6234, 0.6415], ["O", 0.4366, 0.3973, 0.9198], ["O", 0.6793, 0.976, 0.9196], ["B", 0.8574, 0.6235, 0.9055], ["O", 0.1566, 0.2978, 0.6399], ["O", 0.6857, 0.9654, 0.6791], ["Y", 0.1182, 0.2054, 0.7651], ["O", 0.1263, 0.0089, 0.9111], ["Y", 0.3378, 0.1593, 0.6982], ["Y", 0.9563, 0.867, 0.8752], ["Y", 0.9171, 0.7997, 0.7246], ["B", 0.0395, 0.3875, 0.9001], ["B", 0.6026, 0.4572, 0.7248], ["O", 0.7165, 0.5863, 0.7211], ["O", 0.7518, 0.5896, 0.9623], ["O", 0.7113, 0.1952, 0.678], ["B", 0.3131, 0.6896, 0.9375], ["O", 0.4379, 0.1035, 0.9163], ["O", 0.8016, 0.1166, 0.6403], ["B", 0.1847, 0.8809, 0.8266], ["O", 0.3813, 0.5588, 0.8246], ["O", 0.0522, 0.382, 0.8151], ["O", 0.6493, 0.615, 0.8372], ["O", 0.2987, 0.1825, 0.6444], ["O", 0.2037, 0.2323, 0.6849], ["Y", 0.3306, 0.2043, 0.8941], ["B", 0.0687, 0.5081, 0.8112], ["O", 0.3651, 0.3758, 0.7828], ["O", 0.5462, 0.9507, 0.823], ["B", 0.1343, 0.9898, 0.9402]]}, "structure_after_r2scan": {"lattice_angstrom": [[9.567, 5.524, 0.0], [-9.567, 5.524, 0.0], [0.0, 0.0, 46.574]], "sites_fractional": [["Ga", 0.0006, 0.5028, 0.6021], ["Ga", 0.1691, 0.8362, 0.6009], ["Ga", 0.9988, 0.9988, 0.5957], ["Ga", 0.1649, 0.3303, 0.6023], ["Ga", 0.3353, 0.6632, 0.6034], ["Ga", 0.3299, 0.1679, 0.6049], ["Ga", 0.4964, 0.5002, 0.6022], ["Ga", 0.67, 0.8341, 0.6035], ["Ga", 0.4909, 0.9939, 0.6046], ["Ga", 0.6626, 0.3284, 0.6021], ["Ga", 0.8319, 0.6604, 0.6023], ["Ga", 0.8302, 0.1664, 0.6028], ["N", 0.171, 0.6683, 0.5889], ["N", 0.3345, 0.0063, 0.5884], ["N", 0.1653, 0.1638, 0.5875], ["N", 0.3302, 0.4968, 0.5879], ["N", 0.5023, 0.8329, 0.5898], ["N", 0.4974, 0.3335, 0.5896], ["N", 0.6679, 0.6663, 0.5891], ["N", 0.8329, 0.0007, 0.5881], ["N", 0.6602, 0.1594, 0.5893], ["N", 0.8299, 0.4949, 0.5877], ["N", 0.997, 0.8295, 0.5887], ["N", 0.9982, 0.3331, 0.5895], ["Ga", 0.1679, 0.6665, 0.547], ["Ga", 0.3349, 0.0024, 0.547], ["Ga", 0.1687, 0.168, 0.5459], ["Ga", 0.3331, 0.5, 0.5467], ["Ga", 0.5002, 0.8337, 0.5477], ["Ga", 0.4995, 0.3333, 0.5475], ["Ga", 0.6667, 0.6665, 0.5472], ["Ga", 0.8315, 0.0001, 0.5461], ["Ga", 0.6649, 0.1651, 0.5474], ["Ga", 0.8325, 0.4987, 0.5465], ["Ga", 0.9995, 0.8313, 0.546], ["Ga", 0.9998, 0.3334, 0.5473], ["N", 0.0, 0.5, 0.5329], ["N", 0.1667, 0.8333, 0.5329], ["N", 0.0, 0.0, 0.5329], ["N", 0.1667, 0.3333, 0.5329], ["N", 0.3333, 0.6667, 0.5329], ["N", 0.3333, 0.1667, 0.5329], ["N", 0.5, 0.5, 0.5329], ["N", 0.6667, 0.8333, 0.5329], ["N", 0.5, 0.0, 0.5329], ["N", 0.6667, 0.3333, 0.5329], ["N", 0.8333, 0.6667, 0.5329], ["N", 0.8333, 0.1667, 0.5329], ["Ga", 0.0, 0.5, 0.4909], ["Ga", 0.1667, 0.8333, 0.4909], ["Ga", 0.0, 0.0, 0.4909], ["Ga", 0.1667, 0.3333, 0.4909], ["Ga", 0.3333, 0.6667, 0.4909], ["Ga", 0.3333, 0.1667, 0.4909], ["Ga", 0.5, 0.5, 0.4909], ["Ga", 0.6667, 0.8333, 0.4909], ["Ga", 0.5, 0.0, 0.4909], ["Ga", 0.6667, 0.3333, 0.4909], ["Ga", 0.8333, 0.6667, 0.4909], ["Ga", 0.8333, 0.1667, 0.4909], ["N", 0.1667, 0.6667, 0.4772], ["N", 0.3333, 1.0, 0.4772], ["N", 0.1667, 0.1667, 0.4772], ["N", 0.3333, 0.5, 0.4772], ["N", 0.5, 0.8333, 0.4772], ["N", 0.5, 0.3333, 0.4772], ["N", 0.6667, 0.6667, 0.4772], ["N", 0.8333, 1.0, 0.4772], ["N", 0.6667, 0.1667, 0.4772], ["N", 0.8333, 0.5, 0.4772], ["N", 0.0, 0.8333, 0.4772], ["N", 1.0, 0.3333, 0.4772], ["Ga", 0.1667, 0.6667, 0.4351], ["Ga", 0.3333, 1.0, 0.4351], ["Ga", 0.1667, 0.1667, 0.4351], ["Ga", 0.3333, 0.5, 0.4351], ["Ga", 0.5, 0.8333, 0.4351], ["Ga", 0.5, 0.3333, 0.4351], ["Ga", 0.6667, 0.6667, 0.4351], ["Ga", 0.8333, 1.0, 0.4351], ["Ga", 0.6667, 0.1667, 0.4351], ["Ga", 0.8333, 0.5, 0.4351], ["Ga", 0.0, 0.8333, 0.4351], ["Ga", 1.0, 0.3333, 0.4351], ["N", 0.0, 0.5, 0.4214], ["N", 0.1667, 0.8333, 0.4214], ["N", 0.0, 0.0, 0.4214], ["N", 0.1667, 0.3333, 0.4214], ["N", 0.3333, 0.6667, 0.4214], ["N", 0.3333, 0.1667, 0.4214], ["N", 0.5, 0.5, 0.4214], ["N", 0.6667, 0.8333, 0.4214], ["N", 0.5, 0.0, 0.4214], ["N", 0.6667, 0.3333, 0.4214], ["N", 0.8333, 0.6667, 0.4214], ["N", 0.8333, 0.1667, 0.4214], ["Ga", 0.0, 0.5, 0.3794], ["Ga", 0.1667, 0.8333, 0.3794], ["Ga", 0.0, 0.0, 0.3794], ["Ga", 0.1667, 0.3333, 0.3794], ["Ga", 0.3333, 0.6667, 0.3794], ["Ga", 0.3333, 0.1667, 0.3794], ["Ga", 0.5, 0.5, 0.3794], ["Ga", 0.6667, 0.8333, 0.3794], ["Ga", 0.5, 0.0, 0.3794], ["Ga", 0.6667, 0.3333, 0.3794], ["Ga", 0.8333, 0.6667, 0.3794], ["Ga", 0.8333, 0.1667, 0.3794], ["N", 0.1667, 0.6667, 0.3656], ["N", 0.3333, 1.0, 0.3656], ["N", 0.1667, 0.1667, 0.3656], ["N", 0.3333, 0.5, 0.3656], ["N", 0.5, 0.8333, 0.3656], ["N", 0.5, 0.3333, 0.3656], ["N", 0.6667, 0.6667, 0.3656], ["N", 0.8333, 1.0, 0.3656], ["N", 0.6667, 0.1667, 0.3656], ["N", 0.8333, 0.5, 0.3656], ["N", 0.0, 0.8333, 0.3656], ["N", 1.0, 0.3333, 0.3656], ["H", 0.3333, 1.0, 0.3437], ["H", 0.1667, 0.1667, 0.3437], ["H", 0.3333, 0.5, 0.3437], ["H", 0.5, 0.8333, 0.3437], ["H", 0.6667, 0.6667, 0.3437], ["H", 0.6667, 0.1667, 0.3437], ["H", 0.8333, 0.5, 0.3437], ["H", 0.0, 0.8333, 0.3437], ["H", 1.0, 0.3333, 0.3437], ["Ga", 0.0062, 0.5024, 0.002], ["Ga", 0.1589, 0.827, 0.9983], ["Ga", 0.0092, 0.0008, 0.9976], ["Ga", 0.164, 0.3333, 0.0038], ["Ga", 0.3378, 0.6707, 0.0033], ["Ga", 0.3367, 0.1788, 0.9975], ["Ga", 0.5, 0.5038, 0.0035], ["Ga", 0.6722, 0.8394, 0.9999], ["Ga", 0.4955, 0.0038, 0.9983], ["Ga", 0.6719, 0.3352, 0.9995], ["Ga", 0.829, 0.6616, 0.9991], ["Ga", 0.8291, 0.1601, 0.9994], ["N", 0.1701, 0.669, 0.0153], ["N", 0.3264, 0.0016, 0.0115], ["N", 0.1693, 0.1677, 0.0138], ["N", 0.3316, 0.5013, 0.0159], ["N", 0.5059, 0.8423, 0.0134], ["N", 0.5067, 0.3371, 0.0138], ["N", 0.6684, 0.6719, 0.0141], ["N", 0.8425, 0.0016, 0.0131], ["N", 0.6648, 0.1664, 0.0131], ["N", 0.8379, 0.501, 0.0136], ["N", 0.9953, 0.8293, 0.0128], ["N", 0.992, 0.3295, 0.0145], ["Ga", 0.1668, 0.6676, 0.0565], ["Ga", 0.3321, 0.0001, 0.0544], ["Ga", 0.167, 0.1654, 0.0556], ["Ga", 0.333, 0.5004, 0.0571], ["Ga", 0.5019, 0.8359, 0.0556], ["Ga", 0.5007, 0.3326, 0.0557], ["Ga", 0.6679, 0.6684, 0.0559], ["Ga", 0.8356, 0.0005, 0.0551], ["Ga", 0.6663, 0.1666, 0.0552], ["Ga", 0.8336, 0.5002, 0.0557], ["Ga", 0.9993, 0.8329, 0.0549], ["Ga", 0.9977, 0.3323, 0.0562], ["N", 0.0, 0.5, 0.0695], ["N", 0.1667, 0.8333, 0.0695], ["N", 0.0, 0.0, 0.0695], ["N", 0.1667, 0.3333, 0.0695], ["N", 0.3333, 0.6667, 0.0695], ["N", 0.3333, 0.1667, 0.0695], ["N", 0.5, 0.5, 0.0695], ["N", 0.6667, 0.8333, 0.0695], ["N", 0.5, 0.0, 0.0695], ["N", 0.6667, 0.3333, 0.0695], ["N", 0.8333, 0.6667, 0.0695], ["N", 0.8333, 0.1667, 0.0695], ["Ga", 0.0, 0.5, 0.1115], ["Ga", 0.1667, 0.8333, 0.1115], ["Ga", 0.0, 0.0, 0.1115], ["Ga", 0.1667, 0.3333, 0.1115], ["Ga", 0.3333, 0.6667, 0.1115], ["Ga", 0.3333, 0.1667, 0.1115], ["Ga", 0.5, 0.5, 0.1115], ["Ga", 0.6667, 0.8333, 0.1115], ["Ga", 0.5, 0.0, 0.1115], ["Ga", 0.6667, 0.3333, 0.1115], ["Ga", 0.8333, 0.6667, 0.1115], ["Ga", 0.8333, 0.1667, 0.1115], ["N", 0.1667, 0.6667, 0.1253], ["N", 0.3333, 1.0, 0.1253], ["N", 0.1667, 0.1667, 0.1253], ["N", 0.3333, 0.5, 0.1253], ["N", 0.5, 0.8333, 0.1253], ["N", 0.5, 0.3333, 0.1253], ["N", 0.6667, 0.6667, 0.1253], ["N", 0.8333, 1.0, 0.1253], ["N", 0.6667, 0.1667, 0.1253], ["N", 0.8333, 0.5, 0.1253], ["N", 0.0, 0.8333, 0.1253], ["N", 1.0, 0.3333, 0.1253], ["Ga", 0.1667, 0.6667, 0.1673], ["Ga", 0.3333, 1.0, 0.1673], ["Ga", 0.1667, 0.1667, 0.1673], ["Ga", 0.3333, 0.5, 0.1673], ["Ga", 0.5, 0.8333, 0.1673], ["Ga", 0.5, 0.3333, 0.1673], ["Ga", 0.6667, 0.6667, 0.1673], ["Ga", 0.8333, 1.0, 0.1673], ["Ga", 0.6667, 0.1667, 0.1673], ["Ga", 0.8333, 0.5, 0.1673], ["Ga", 0.0, 0.8333, 0.1673], ["Ga", 1.0, 0.3333, 0.1673], ["N", 0.0, 0.5, 0.181], ["N", 0.1667, 0.8333, 0.181], ["N", 0.0, 0.0, 0.181], ["N", 0.1667, 0.3333, 0.181], ["N", 0.3333, 0.6667, 0.181], ["N", 0.3333, 0.1667, 0.181], ["N", 0.5, 0.5, 0.181], ["N", 0.6667, 0.8333, 0.181], ["N", 0.5, 0.0, 0.181], ["N", 0.6667, 0.3333, 0.181], ["N", 0.8333, 0.6667, 0.181], ["N", 0.8333, 0.1667, 0.181], ["Ga", 0.0, 0.5, 0.2231], ["Ga", 0.1667, 0.8333, 0.2231], ["Ga", 0.0, 0.0, 0.2231], ["Ga", 0.1667, 0.3333, 0.2231], ["Ga", 0.3333, 0.6667, 0.2231], ["Ga", 0.3333, 0.1667, 0.2231], ["Ga", 0.5, 0.5, 0.2231], ["Ga", 0.6667, 0.8333, 0.2231], ["Ga", 0.5, 0.0, 0.2231], ["Ga", 0.6667, 0.3333, 0.2231], ["Ga", 0.8333, 0.6667, 0.2231], ["Ga", 0.8333, 0.1667, 0.2231], ["N", 0.1667, 0.6667, 0.2368], ["N", 0.3333, 1.0, 0.2368], ["N", 0.1667, 0.1667, 0.2368], ["N", 0.3333, 0.5, 0.2368], ["N", 0.5, 0.8333, 0.2368], ["N", 0.5, 0.3333, 0.2368], ["N", 0.6667, 0.6667, 0.2368], ["N", 0.8333, 1.0, 0.2368], ["N", 0.6667, 0.1667, 0.2368], ["N", 0.8333, 0.5, 0.2368], ["N", 0.0, 0.8333, 0.2368], ["N", 1.0, 0.3333, 0.2368], ["H", 0.3333, 1.0, 0.2587], ["H", 0.1667, 0.1667, 0.2587], ["H", 0.3333, 0.5, 0.2587], ["H", 0.5, 0.8333, 0.2587], ["H", 0.6667, 0.6667, 0.2587], ["H", 0.6667, 0.1667, 0.2587], ["H", 0.8333, 0.5, 0.2587], ["H", 0.0, 0.8333, 0.2587], ["H", 1.0, 0.3333, 0.2587], ["B", 0.0144, 0.5312, 0.7627], ["Y", 0.3675, 0.6227, 0.772], ["B", 0.8978, 0.0595, 0.8487], ["O", 0.8959, 0.7607, 0.8222], ["O", 0.5561, 0.3987, 0.7034], ["O", 0.053, 0.5867, 0.8296], ["O", 0.807, 0.9272, 0.8571], ["O", 0.1322, 0.5919, 0.7815], ["O", 0.6512, 0.8803, 0.7896], ["O", 0.7103, 0.3577, 0.9592], ["O", 0.4923, 0.0371, 0.9592], ["O", 0.5831, 0.4366, 0.7543], ["O", 0.1432, 0.417, 0.921], ["B", 0.2367, 0.2534, 0.6557], ["B", 0.5419, 0.0869, 0.7404], ["B", 0.8061, 0.4527, 0.7968], ["B", 0.1068, 0.6384, 0.9498], ["O", 0.4566, 0.1235, 0.8472], ["O", 0.9878, 0.5237, 0.6404], ["O", 0.3999, 0.7822, 0.8717], ["Y", 0.1743, 0.7034, 0.867], ["O", 0.8867, 0.4994, 0.7727], ["B", 0.9059, 0.0459, 0.7536], ["Y", 0.6959, 0.1922, 0.9185], ["B", 0.1526, 0.8429, 0.6956], ["O", 0.4244, 0.7069, 0.9191], ["O", 0.1775, 0.9652, 0.7082], ["O", 0.8061, 0.4545, 0.6747], ["B", 0.1705, 0.527, 0.7326], ["O", 0.8067, 0.7135, 0.9054], ["O", 0.7868, 0.1148, 0.9607], ["O", 0.14, 0.3291, 0.9655], ["O", 0.1053, 0.4839, 0.8761], ["O", 0.0261, 0.7312, 0.6966], ["B", 0.4308, 0.3914, 0.9493], ["B", 0.2989, 0.8881, 0.6531], ["Y", 0.6781, 0.6018, 0.6757], ["O", 0.4983, 0.6562, 0.6816], ["O", 0.0257, 0.0625, 0.7424], ["O", 0.1566, 0.8972, 0.8542], ["O", 0.9136, 0.303, 0.9], ["B", 0.5621, 0.2473, 0.8602], ["O", 0.2144, 0.2312, 0.8163], ["O", 0.6876, 0.8571, 0.9596], ["O", 0.7821, 0.3329, 0.8103], ["O", 0.9141, 0.1423, 0.773], ["B", 0.4548, 0.0112, 0.8339], ["O", 0.8042, 0.839, 0.6869], ["O", 0.1826, 0.8647, 0.639], ["O", 0.361, 0.6519, 0.6422], ["O", 0.3379, 0.6911, 0.9649], ["B", 0.8897, 0.5437, 0.6525], ["Y", 0.5808, 0.8027, 0.837], ["O", 0.4337, 0.946, 0.643], ["O", 0.2508, 0.3029, 0.8641], ["O", 0.8647, 0.1518, 0.8379], ["O", 0.7146, 0.8303, 0.6414], ["O", 0.5422, 0.6819, 0.8815], ["O", 0.0453, 0.9913, 0.9591], ["O", 0.6442, 0.2995, 0.6409], ["O", 0.9337, 0.7938, 0.7712], ["O", 0.1992, 0.6877, 0.9264], ["B", 0.1668, 0.2133, 0.8433], ["O", 0.205, 0.4373, 0.746], ["O", 0.4961, 0.5295, 0.6416], ["O", 0.2778, 0.6533, 0.725], ["O", 0.0346, 0.503, 0.7356], ["O", 0.0395, 0.0959, 0.8523], ["Y", 0.6111, 0.6645, 0.9271], ["B", 0.3977, 0.0478, 0.9415], ["B", 0.7219, 0.9858, 0.9462], ["Y", 0.7372, 0.1221, 0.7975], ["O", 0.2582, 0.9898, 0.9505], ["O", 0.8134, 0.5066, 0.9203], ["B", 0.7429, 0.8861, 0.6685], ["Y", 0.4489, 0.8118, 0.7001], ["Y", 0.4259, 0.447, 0.8302], ["O", 0.9736, 0.6695, 0.886], ["O", 0.518, 0.3425, 0.8633], ["O", 0.0659, 0.7119, 0.9653], ["B", 0.9836, 0.8173, 0.7973], ["O", 0.4793, 0.5141, 0.9647], ["O", 0.7797, 0.9311, 0.7451], ["O", 0.7425, 0.5196, 0.8085], ["O", 0.4769, 0.0374, 0.7173], ["O", 0.5341, 0.7946, 0.745], ["O", 0.126, 0.9023, 0.803], ["B", 0.444, 0.3708, 0.761], ["O", 0.057, 0.4965, 0.9597], ["O", 0.3426, 0.2503, 0.749], ["B", 0.7617, 0.49, 0.9479], ["Y", 0.9063, 0.3603, 0.8508], ["O", 0.2763, 0.8481, 0.6821], ["B", 0.739, 0.1074, 0.6653], ["B", 0.7224, 0.3182, 0.6646], ["O", 0.6015, 0.1317, 0.764], ["B", 0.1125, 0.4081, 0.949], ["O", 0.365, 0.2592, 0.9602], ["B", 0.7613, 0.6431, 0.8191], ["B", 0.4446, 0.6094, 0.6546], ["B", 0.6548, 0.8665, 0.7605], ["B", 0.4512, 0.7235, 0.8894], ["O", 0.6803, 0.2589, 0.872], ["O", 0.3269, 0.9102, 0.8229], ["O", 0.8395, 0.6293, 0.6416], ["O", 0.463, 0.4186, 0.9207], ["O", 0.6863, 0.9884, 0.9188], ["B", 0.8646, 0.6294, 0.9041], ["O", 0.1677, 0.3045, 0.6401], ["O", 0.692, 0.9759, 0.6786], ["Y", 0.153, 0.2507, 0.7715], ["O", 0.1356, 0.0225, 0.9108], ["Y", 0.3529, 0.1828, 0.7035], ["Y", 0.9685, 0.877, 0.8744], ["Y", 0.9374, 0.8324, 0.7248], ["B", 0.0518, 0.3999, 0.8992], ["B", 0.6297, 0.4809, 0.7265], ["O", 0.7367, 0.6123, 0.7214], ["O", 0.7604, 0.5991, 0.9615], ["O", 0.7154, 0.2046, 0.6788], ["B", 0.3229, 0.6978, 0.9369], ["O", 0.4508, 0.1176, 0.9163], ["O", 0.8126, 0.1341, 0.641], ["B", 0.2009, 0.9091, 0.8265], ["O", 0.3956, 0.6225, 0.8183], ["O", 0.0772, 0.3973, 0.8122], ["O", 0.6472, 0.6422, 0.8292], ["O", 0.3088, 0.1892, 0.6435], ["O", 0.2383, 0.2613, 0.6846], ["Y", 0.3437, 0.2261, 0.8961], ["B", 0.0922, 0.5235, 0.809], ["O", 0.4037, 0.4368, 0.7814], ["O", 0.5685, 0.9999, 0.8296], ["B", 0.1421, 0.0015, 0.9397]]}, "definitions": "The barrier for holes is the channel's valence edge less the insulator's, and that for electrons is the insulator's conduction edge less the channel's. By our own rule, the glass's valence edge passes over one filled level for every 20 anions, which in oxides usually puts it 0.2 to 0.7 eV under the highest, and with nitrogen can put it further. Its conduction edge passes over up to as many empty levels that are spread over fewer than ten atoms.", "run_times": ["r²SCAN and HSE06 on the channel's crystal (4 atoms): 11 s on 16 vCPUs (Intel Xeon).", "melt, quench and vibrations of the glass with PET-MAD, 6 runs (125 atoms): 1,434 to 1,742 s each on 4 vCPUs (Intel Xeon).", "r²SCAN relaxation of the glass in the DFT code, 6 runs (125 atoms): 213 to 490 s each on 16 vCPUs (AMD EPYC, Intel Xeon).", "levels of the glass in the DFT code, once with HSE06 and twice with dielectric-dependent PBE0, 6 runs (125 atoms): 249 to 910 s each on 16 vCPUs (AMD EPYC, Intel Xeon).", "melt and quench of the insulator on the channel with PET-MAD, 10 runs (302 atoms): 720 to 1,773 s each on 16 vCPUs (AMD EPYC, Intel Xeon).", "r²SCAN relaxation of the stack in the DFT code, 10 runs (392 atoms): 512 to 1,611 s each on 16 vCPUs (AMD EPYC, Intel Xeon)."]}